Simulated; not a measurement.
{"material": "ScIn₃ on AlN(000-1)", "family": "contacts to nitride semiconductors", "design": {"semiconductor": "AlN", "face": "(000-1)", "contact": "ScIn3"}, "name": "ScIn₃ on AlN(000-1)", "semiconductor": "AlN", "semiconductor_face": "(000-1)", "contact": "ScIn3", "contact_structure": "relaxed from COD 1539387", "contact_space_group": "Pm-3m", "spin": "none, so any magnetic order is left out", "terminating_element": null, "segregated_element": null, "method": "Periodic cells of alternating semiconductor and contact, each with two interfaces and its own orientation of the contact, which takes the strain. The learned potential PET-MAD chose each cell's endings and arrangement. Our DFT code then relaxed all but the semiconductor's middle in r²SCAN (PAW, 480 eV). A barrier joins r²SCAN's Fermi level to the bulk's HSE06 band edges through the electrostatic potential in that middle, with spin–orbit coupling in the valence edge. It is the named face's, and the interface energy is the mean of that face's and the opposite one's. The interface energy is against the bulk semiconductor and the strained contact, whose strain energy is the learned potential's, at the chemical potentials given, which are in the middle of any range that is left free, and against the pure element for any added atoms. That with no reservoir has each cell at the potentials that favour it least, of those that the two crystals allow. A relaxation has settled once its forces are under 0.12 eV/Å and the next step promises under 0.03 eV, or once they are under 0.35 eV/Å and two steps have gained under 0.03 eV.", "check_against_measurements": {"summary": "This method failed its comparison with measurements on such contacts. Against published electron barriers of 13 contacts on GaN and AlN, it was 1.16 eV off (root mean square), though studies of n-type and p-type layers differ by more than that among themselves. Within one study, the difference between two contacts was 1.00 eV off, which is worse than the 0.42 eV of predicting none. AlGaN₂, BN, most compounds and interface energies are unchecked. That comparison came before the search was made to favour stoichiometric faces, and a rerun of most of its cases was still worse than predicting none. The calculated gaps of GaN and AlN are 3.15 and 5.61 eV, against a measured 3.43 (Liu et al., MRS Proceedings) and 6.02 (Physical Review B 82, 075208, 2010). So these values are this method's, and aren't known to be a real contact's.", "properties": {}}, "notes": ["with one cell, the barrier is that of the arrangement found, and another search could give a different one", "on this polar face the barrier is rough, as the potential's slope in the semiconductor's middle is followed in a straight line to the face", "every interface is clean and at 0 K; the search lets the outer 3 to 4 Å of each crystal mix, which for a reactive metal can take up most or all of the contact, as that may be only 11 Å thick", "the search is short and can miss the lowest arrangement, and the barriers have no image lowering or band bending", "the k-mesh is shifted to leave out the zone's centre, so states at a band's very edge aren't sampled; a negative barrier means that the Fermi level lies in the band, and its size is rough", "VASP supplied the band edges' small steps from the k-mesh to the true extrema, and the spin–orbit shift", "in choosing the cells, any more or less N than a stoichiometric face has was priced at whichever end of the semiconductor's range of chemical potentials favours it least", "the search could add or remove outer atoms, so the element that meets the contact needn't be the one that usually ends this face"], "electron_barrier_eV": 1.97, "hole_barrier_eV": 3.63, "hse06_band_gap_eV": 5.61, "interface_energy_J_per_m2": 1.46, "interface_energy_with_no_reservoir_J_per_m2": 2.25, "values_are": "means over the cells", "cells_without_a_result": 0, "barrier_standard_error_eV": 0.27, "barrier_standard_error_is": "from the 0.27 eV by which such a contact's cells usually scatter", "chemical_potentials_against_the_elements_eV": {"Al": -1.63, "N": -1.63, "Sc": -0.81, "In": -0.27}, "cells": [{"contact_face": "(111)", "contact_strains_percent": [-2.1, -2.1], "area_angstrom2": 33.4, "formula": "Al36In15N36Sc9", "electron_barrier_eV": 1.97, "hole_barrier_eV": 3.63, "interface_energy_J_per_m2": 1.46, "rough_electron_barrier_at_the_opposite_face_eV": 2.01, "k_mesh": [6, 6, 1], "largest_force_eV_per_angstrom": 0.118, "relaxation_settled": true, "thickest_mixed_layer_angstrom": 0.0, "contact_atoms": 24, "contact_atoms_over_3.6_angstrom_from_the_semiconductors": 16, "structure_from_the_learned_potential": {"lattice_angstrom": [[6.212, 0.0, 0.0], [3.106, 5.38, 0.0], [3.054, 1.794, 38.21]], "species": ["In", "Sc", "In", "In", "Sc", "In", "In", "Sc", "Al", "Al", "Al", "Al", "N", "N", "N", "N", "Al", "Al", "Al", "Al", "N", "N", "N", "N", "Al", "Al", "Al", "Al", "N", "N", "N", "N", "Al", "Al", "Al", "Al", "N", "N", "N", "N", "Al", "Al", "Al", "Al", "N", "N", "N", "N", "Al", "Al", "Al", "Al", "N", "N", "N", "N", "Al", "Al", "Al", "Al", "N", "N", "N", "N", "Al", "Al", "Al", "Al", "N", "N", "N", "N", "Al", "Al", "Al", "Al", "N", "N", "N", "N", "Sc", "Sc", "Sc", "In", "In", "Sc", "In", "In", "In", "Sc", "In", "In", "In", "Sc", "In", "In"], "cartesian_positions_angstrom": [[7.779, 4.438, -15.447], [4.672, 4.43, -15.532], [6.253, 1.749, -15.343], [3.078, 1.755, -15.329], [4.67, 0.89, -12.867], [3.153, 3.603, -12.712], [6.194, 3.603, -12.715], [1.563, 0.904, -12.67], [9.305, 5.353, -10.293], [6.229, 5.353, -10.291], [4.659, 2.698, -10.211], [7.765, 2.724, -10.176], [1.555, 0.898, -9.758], [4.661, 0.892, -9.702], [6.206, 3.592, -9.612], [3.112, 3.593, -9.612], [1.553, 0.893, -7.76], [4.66, 0.895, -7.746], [3.11, 3.59, -7.705], [6.208, 3.589, -7.705], [6.216, 0.01, -7.187], [3.104, 0.01, -7.187], [1.554, 2.679, -7.183], [4.659, 2.68, -7.17], [0.002, 0.005, -5.26], [7.766, 2.685, -5.258], [6.212, 5.384, -5.26], [4.66, 2.685, -5.253], [4.659, 0.894, -4.69], [6.213, 3.587, -4.698], [1.553, 0.896, -4.69], [3.105, 3.587, -4.698], [4.659, 0.897, -2.781], [6.212, 3.586, -2.781], [1.553, 0.897, -2.781], [3.106, 3.586, -2.781], [0.0, 0.0, -2.193], [7.765, 2.69, -2.193], [6.212, 5.38, -2.193], [4.659, 2.69, -2.193], [0.0, 0.0, -0.294], [7.765, 2.69, -0.294], [6.212, 5.38, -0.294], [4.659, 2.69, -0.294], [4.659, 0.897, 0.294], [6.212, 3.586, 0.294], [1.553, 0.897, 0.294], [3.106, 3.586, 0.294], [4.659, 0.897, 2.193], [6.212, 3.586, 2.193], [1.553, 0.897, 2.193], [3.106, 3.586, 2.193], [0.0, 0.0, 2.781], [7.765, 2.69, 2.781], [6.212, 5.38, 2.781], [4.659, 2.69, 2.781], [0.001, 0.0, 4.674], [7.766, 2.69, 4.665], [6.213, 5.379, 4.665], [4.66, 2.69, 4.665], [4.654, 0.9, 5.285], [6.212, 3.586, 5.296], [1.559, 0.899, 5.281], [3.107, 3.58, 5.282], [1.56, 0.899, 7.155], [3.107, 3.579, 7.155], [4.652, 0.9, 7.162], [6.211, 3.587, 7.178], [3.107, 5.378, 7.72], [1.553, 2.69, 7.807], [6.211, 5.378, 7.818], [4.66, 2.691, 7.819], [3.118, 5.374, 9.558], [1.59, 2.669, 9.675], [3.095, 0.032, 9.693], [4.627, 2.686, 9.694], [1.499, 0.87, 10.315], [3.101, 3.647, 10.317], [4.717, 0.864, 10.32], [6.22, 3.582, 10.459], [7.802, 4.496, 11.987], [6.219, 1.756, 11.993], [4.62, 4.509, 12.193], [3.084, 1.803, 12.666], [6.249, 3.569, 14.604], [4.615, 0.926, 15.068], [3.034, 3.699, 14.888], [1.425, 0.905, 14.898], [4.623, 2.747, 17.502], [7.716, 2.727, 17.522], [3.042, 0.01, 17.509], [6.169, 0.029, 17.576], [7.72, 4.464, 20.172], [4.622, 4.5, 20.154], [6.17, 1.824, 20.169], [3.069, 1.811, 20.135]]}, "structure_relaxed_in_r2scan": {"lattice_angstrom": [[6.212, 0.0, 0.0], [3.106, 5.38, 0.0], [3.064, 1.82, 38.269]], "species": ["In", "Sc", "In", "In", "Sc", "In", "In", "Sc", "Al", "Al", "Al", "Al", "N", "N", "N", "N", "Al", "Al", "Al", "Al", "N", "N", "N", "N", "Al", "Al", "Al", "Al", "N", "N", "N", "N", "Al", "Al", "Al", "Al", "N", "N", "N", "N", "Al", "Al", "Al", "Al", "N", "N", "N", "N", "Al", "Al", "Al", "Al", "N", "N", "N", "N", "Al", "Al", "Al", "Al", "N", "N", "N", "N", "Al", "Al", "Al", "Al", "N", "N", "N", "N", "Al", "Al", "Al", "Al", "N", "N", "N", "N", "Sc", "Sc", "Sc", "In", "In", "Sc", "In", "In", "In", "Sc", "In", "In", "In", "Sc", "In", "In"], "cartesian_positions_angstrom": [[7.766, 4.41, -15.491], [4.662, 4.391, -15.53], [6.244, 1.72, -15.375], [3.074, 1.725, -15.37], [4.659, 0.86, -12.932], [3.138, 3.562, -12.761], [6.184, 3.569, -12.759], [1.558, 0.884, -12.696], [9.303, 5.362, -10.315], [6.229, 5.36, -10.316], [4.66, 2.69, -10.274], [7.766, 2.727, -10.253], [1.555, 0.904, -9.745], [4.66, 0.891, -9.682], [6.209, 3.59, -9.622], [3.112, 3.592, -9.624], [1.554, 0.901, -7.791], [4.66, 0.898, -7.767], [3.11, 3.591, -7.742], [6.21, 3.591, -7.742], [6.218, 0.011, -7.175], [3.102, 0.011, -7.175], [1.554, 2.686, -7.171], [4.66, 2.687, -7.162], [0.003, 0.006, -5.271], [7.766, 2.688, -5.27], [6.21, 5.386, -5.271], [4.66, 2.689, -5.266], [4.66, 0.896, -4.679], [6.213, 3.59, -4.684], [1.554, 0.898, -4.677], [3.106, 3.59, -4.684], [4.659, 0.897, -2.781], [6.212, 3.586, -2.781], [1.553, 0.897, -2.781], [3.106, 3.586, -2.781], [0.0, 0.0, -2.193], [7.765, 2.69, -2.193], [6.212, 5.38, -2.193], [4.659, 2.69, -2.193], [0.0, 0.0, -0.294], [7.765, 2.69, -0.294], [6.212, 5.38, -0.294], [4.659, 2.69, -0.294], [4.659, 0.897, 0.294], [6.212, 3.586, 0.294], [1.553, 0.897, 0.294], [3.106, 3.586, 0.294], [4.659, 0.897, 2.193], [6.212, 3.586, 2.193], [1.553, 0.897, 2.193], [3.106, 3.586, 2.193], [0.0, 0.0, 2.781], [7.765, 2.69, 2.781], [6.212, 5.38, 2.781], [4.659, 2.69, 2.781], [-0.001, 0.001, 4.691], [7.765, 2.69, 4.679], [6.212, 5.38, 4.679], [4.658, 2.69, 4.679], [4.652, 0.901, 5.271], [6.211, 3.587, 5.278], [1.558, 0.9, 5.269], [3.106, 3.581, 5.269], [1.557, 0.9, 7.17], [3.106, 3.582, 7.17], [4.652, 0.901, 7.174], [6.211, 3.588, 7.183], [3.104, 5.381, 7.694], [1.55, 2.692, 7.777], [6.21, 5.377, 7.783], [4.661, 2.694, 7.781], [3.11, 5.378, 9.568], [1.588, 2.67, 9.683], [3.096, 0.031, 9.694], [4.628, 2.684, 9.69], [1.5, 0.87, 10.246], [3.104, 3.646, 10.244], [4.707, 0.87, 10.249], [6.215, 3.584, 10.404], [7.813, 4.48, 12.011], [6.236, 1.751, 12.003], [4.615, 4.503, 12.172], [3.115, 1.788, 12.695], [6.252, 3.56, 14.639], [4.638, 0.908, 15.095], [3.061, 3.681, 14.912], [1.456, 0.889, 14.92], [4.622, 2.735, 17.527], [7.715, 2.722, 17.544], [3.047, 0.002, 17.536], [6.171, 0.023, 17.606], [7.716, 4.474, 20.191], [4.612, 4.488, 20.197], [6.164, 1.817, 20.186], [3.07, 1.801, 20.157]]}}], "notes_on_the_results": {"notes": ["the search could add or remove atoms at the chemical potentials given, as if from a reservoir, and the interface energy includes what that gained; had the two crystals been their only source, with pure elements left over, the same cells would give 2.25 J/m², or less if those elements reacted in turn"]}, "run_times": ["structure search with the learned potential PET-MAD (96 atoms): 475 s on 16 vCPUs (AMD EPYC).", "r²SCAN relaxation in our DFT code (96 atoms): 166 s on 16 vCPUs (Intel Xeon).", "r²SCAN single point in our DFT code (96 atoms): 246 s on 16 vCPUs (AMD EPYC)."]}